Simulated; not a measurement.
{"formula": "LaAlSi", "space_group": "P-6m2", "property": "plasma frequency and Fermi velocity", "method": {"name": "r²SCAN", "program": "The DFT code and BoltzTraP2 26.3.1", "known_error": "In our tests on 28 metals, its plasma frequencies missed the measured ones by 13% in the median and were mostly too high, most of all in the magnets Fe and FeSn, at 1.7 and 2.6 times the measured."}, "notes": ["BoltzTraP2 interpolated the bands from 1440 irreducible k-points. The sums over the Fermi surface are at 300 K, without spin–orbit coupling. The plasma frequency is Drude's, unscreened. All electrons are taken to have one mean free path λ, which isn't calculated. Correlations that make electrons heavier are left out."], "caution": "The crystal's structure or ground state is in some doubt; see the notes after the results.", "values": {"plasma_frequency_eV": 2.38, "rms_fermi_velocity_1e5_m_per_s": 4.64, "resistivity_times_mean_free_path_1e-16_ohm_m2": 44.7, "lowest_plasma_frequency_eV": 2.27, "highest_plasma_frequency_eV": 2.43, "resistivity_times_mean_free_path_along_best_axis_1e-16_ohm_m2": 42.6, "resistivity_times_mean_free_path_along_worst_axis_1e-16_ohm_m2": 49.5}, "measured": ["Measured on LaAlSi (I41md): plasma energy 1.49 eV (single crystal, 295 K, infrared reflectivity)."], "structure": {"cell": {"a": 4.243, "c": 4.45}, "sites": [["La", "1a", 0, 0, 0], ["Al", "1d", "1/3", "2/3", 0.5], ["Si", "1f", "2/3", "1/3", 0.5]], "relaxed_in": "r²SCAN", "starting_structure": "a calculated one from the Alexandria database"}, "ground_state": {"method": "r²SCAN", "program": "dft", "energy_above_hull_meV_per_atom": 13, "magnetic_order": "none"}, "notes_on_the_results": {"notes": ["The plasma frequency is 2.43 eV in the ab plane and 2.27 along c, with a root mean square of 2.38. On their own k-mesh, these sums have 0.23 states per eV and atom at the Fermi level.", "The resistivity times λ is 42.6 × 10⁻¹⁶ Ω m² in the ab plane and 49.5 along c, with a harmonic mean of 44.7.", "The remaining notes are on the crystal's structure and ground state.", "The crystal lies 13 meV per atom above another structure of this formula, one from the Materials Project in space group I4_1md."]}, "run_times": {"this_property": ["r²SCAN single point with band energies, 6 runs (3 atoms, 9×9×9 k-mesh): from 6 s (bands at 96 k-points) to 14 s (bands at 320 k-points) on 4 vCPUs (AMD EPYC), summing to 60 s.", "r²SCAN single point with band energies (3 atoms, 9×9×9 k-mesh, bands at 1,440 k-points): 8 s on 16 vCPUs (AMD EPYC).", "BoltzTraP2, band interpolation and Boltzmann transport, 4 runs (3 atoms): from 4 s (2 bands, 96 irreducible k-points) to 18 s (3 bands, 1,440 irreducible k-points) on 4 vCPUs (AMD EPYC), summing to 34 s.", "Together these used 8.4 vCPU-minutes."]}}